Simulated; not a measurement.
{"formula": "Y2AuAl3", "space_group": "Cm", "property": "Mössbauer parameters", "of": {"nucleus": "197Au"}, "method": {"name": "r²SCAN", "program": "dft", "known_error": "Those of linear gold(I) were 11 to 38% too small, and those of square-planar gold(III) up to 1.9 mm/s off, most of all where the measured one is near zero. These runs use the DFT code's usual PAW data, as the ground state did."}, "notes": ["The hyperfine field rests on the calculated magnetic order, leaves out its orbital and dipolar parts, which can be as large, and isn't given as a value. It has hardly been tested at this nucleus, and may be several times off.", "Spin–orbit coupling is left out, which can move the gradients at and beside Au. In our tests it moved some heavy elements' by next to nothing, and Bi's in Bi₂Se₃ by over half.", "The gradients are those of the magnetic state, whose order, uneven filling of the orbitals or slight distortion can give a site a gradient or an asymmetry that the structure's symmetry forbids.", "Where the asymmetry is near 1, the signs and Vzz's axis say little.", "The line was fitted to shifts from −1.47 to +2.45 mm/s, so one outside that range may be further off."], "caution": "The crystal's structure or ground state is in some doubt; see the notes after the results.", "structure": {"cell": {"a": 10.507, "b": 4.499, "c": 7.217, "beta": 132.28}, "sites": [["Y", "2a", 0, 0, 0], ["Y", "2a", 0.0835, 0, 0.5855], ["Au", "2a", 0.3721, 0, 0.572], ["Al", "2a", 0.3755, 0, 0.1817], ["Al", "2a", 0.6951, 0, 0.9863], ["Al", "2a", 0.7063, 0, 0.3986]], "relaxed_in": "r²SCAN", "starting_structure": "a calculated one from the Alexandria database"}, "values": {"sites": {"Au": {"isomer_shift_mm_per_s": null, "quadrupole_splitting_mm_per_s": 1.49, "Vzz_1e21_V_per_m2": 12.7, "asymmetry": 0.84, "Vzz_axis": "towards a neighbouring Al", "contact_hyperfine_field_T": null}}}, "ground_state": {"method": "r²SCAN", "program": "dft", "energy_above_hull_meV_per_atom": 32, "magnetic_order": "ferromagnetic"}, "notes_on_the_results": {"notes": ["The parameters are for atoms at rest. Velocities are for the γ ray of 77.3 keV. The splitting has the sign of eQVzz, for the ground level's tabulated quadrupole moment Q of +547 mb (Stone, IAEA, INDC(NDS)-0833, 2021).", "At Au the isomer shift comes out as +4.55 mm/s.", "At Au the calculation gives a contact hyperfine field of +5.5 T, counted as positive along the crystal's net spin moment.", "By Löwdin's projections in the DFT code, Au's d orbitals hold 9.53 electrons, and dxy + dx²−y² − (dxz + dyz)/2 − dz² is −0.04, with z along the axis of Vzz. These counts move charge from anions to cations, so they compare only between sites with like neighbours, and to about 0.03 electron. A positive imbalance makes Vzz more positive, but uneven p orbitals, which aren't counted, often outweigh it.", "The isomer shift is against a source in Pt, from the density at the nucleus by a straight line that is fitted to the measured shifts of 12 sites. It misses those by nearly a fifth of their range, so the shift isn't given as a value.", "The remaining notes are on the crystal's structure and ground state.", "DFT often gives a metal weak moments that the real one lacks, so this one's may not be real.", "We don't give the band gap with spin–orbit coupling, which is in doubt."]}, "run_times": {"this_property": ["r²SCAN single point with electric field gradients (6 atoms, 3,240 k-points, spin-polarised): 2.5 min on 16 vCPUs (Intel Xeon).", "r²SCAN single point with electric field gradients on a coarser k-mesh as a check (6 atoms, 1,440 k-points, spin-polarised): 2.7 min on 4 vCPUs (Intel Xeon).", "r²SCAN single point (6 atoms, 768 k-points, spin-polarised): 40 s on 16 vCPUs (AMD EPYC).", "Together these used 61 vCPU-minutes."]}}